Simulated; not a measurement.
{"series": "Permittivity and gap: perovskite SrTiO₃ with 1 Zn for Ti and 2 M for Ti in 8 formula units, in the lowest arrangement found, stress-free", "what_changes": "M", "about": "These values are gathered from the members' own records, and the series may have further members that aren't given here. A pair of members is compared in the methods that have both. The methods disagree on it if two put it in opposite orders, each by more than any stated margin, and it's otherwise too close to tell if one is within that margin. Signs are counted likewise. A percentage is null where the mean size is within the margin. Agreement between methods doesn't show that they're right.", "quantities": [{"quantity": "1000 over the mean static permittivity", "methods_and_checks": ["DFT in VASP at 0 K, in small ordered cells, from structures that the learned potential PET-MAD proposed. Each functional has its own relaxations. A ferroelectric cell's permittivity is that of one frozen domain. So a dopant or strain that makes it more polar can lower it here, and yet raise it at room temperature, by bringing the Curie point nearer. No such permittivity has a check against measurements. Of the checks against measurements that bear on such cells, r²SCAN+rVV10 passed 2 and missed 3, as the members' records say. It missed the check of changes with doping and alloying. A doped cell is one arrangement in one shape of cell, either of which can decide the sign of a change. Undoped SrTiO₃ is slightly ferroelectric here in r²SCAN+rVV10 and PBEsol, but not in the LDA, so a change that undoes this can raise its permittivity. The real crystal isn't polar even when cold, because of its ions' quantum motion, which is left out here."], "members": [{"member": "Nb", "note": "As the cell repeats, its added Zn and Nb atoms form endless sheets of sites under 4 Å apart. By formal charges, its ions' shifts give a polarisation in µC/cm² of 6.8 in r²SCAN+rVV10, 8.4 in PBEsol and 4.4 in the LDA. Its own record lists a doubt.", "r²SCAN+rVV10": 2.5, "PBEsol": 3.9, "LDA": 3.8}, {"member": "Ta", "note": "As the cell repeats, its added Ta and Zn atoms form endless rows of sites under 4 Å apart. By formal charges, its ions' shifts give a polarisation in µC/cm² of 8.4 in r²SCAN+rVV10, 10 in PBEsol and 6.7 in the LDA. Its own record lists a doubt.", "r²SCAN+rVV10": 7.0, "LDA": 8.3}]}, {"quantity": "the permittivity between fields of ±1 MV/cm along the most polarisable axis", "methods_and_checks": ["DFT in VASP at 0 K, in small ordered cells, from structures that the learned potential PET-MAD proposed. Each functional has its own relaxations. Of the checks against measurements that bear on such cells, r²SCAN+rVV10 passed none and missed 1, as the members' records say. A doped cell is one arrangement in one shape of cell, either of which can decide the sign of a change."], "members": [{"member": "Nb", "note": "As the cell repeats, its added Zn and Nb atoms form endless sheets of sites under 4 Å apart. The field switches it in r²SCAN+rVV10 and PBEsol. Its own record lists a doubt.", "r²SCAN+rVV10": 182.0, "PBEsol": 196.0, "LDA": 151.0}, {"member": "Ta", "note": "As the cell repeats, its added Ta and Zn atoms form endless rows of sites under 4 Å apart. Its own record lists a doubt.", "LDA": 113.0}]}, {"quantity": "the gap, in eV", "methods_and_checks": ["DFT in VASP at 0 K, in small ordered cells, from structures that the learned potential PET-MAD proposed. Each functional has its own relaxations, but for the hybrids and any G₀W₀, which are on the r²SCAN+rVV10 structures. Of the checks against measurements that bear on such cells, HSE06 passed 1 and missed none, as the members' records say. A doped cell is one arrangement in one shape of cell, either of which can decide the sign of a change."], "members": [{"member": "Nb", "note": "As the cell repeats, its added Zn and Nb atoms form endless sheets of sites under 4 Å apart. Its own record lists a doubt.", "r²SCAN+rVV10": 1.76, "PBEsol": 1.45, "LDA": 1.25, "HSE06": 3.02, "dielectric-dependent hybrid": 3.05}, {"member": "Ta", "note": "As the cell repeats, its added Ta and Zn atoms form endless rows of sites under 4 Å apart. Its own record lists a doubt.", "r²SCAN+rVV10": 1.73, "PBEsol": 1.41, "LDA": 1.22, "HSE06": 3.0, "dielectric-dependent hybrid": 3.08}], "agreement": {"margin": 0.02, "all methods": {"on_each_member's_sign": {"agree": 2, "disagree": 0}, "on_each_pair's_order": {"agree": 0, "disagree": 1}}, "PBEsol against r²SCAN+rVV10": {"on_each_member's_sign": {"agree": 2, "disagree": 0}, "on_each_pair's_order": {"agree": 1, "disagree": 0}, "mean_difference": -0.315, "mean_absolute_difference_as_percent_of_the_mean_size": 18.1, "mean_absolute_difference_in_changes_between_members_as_percent_of_their_mean_size": 33.3}, "LDA against r²SCAN+rVV10": {"on_each_member's_sign": {"agree": 2, "disagree": 0}, "on_each_pair's_order": {"agree": 1, "disagree": 0}, "mean_difference": -0.51, "mean_absolute_difference_as_percent_of_the_mean_size": 29.2, "mean_absolute_difference_in_changes_between_members_as_percent_of_their_mean_size": 0.0}, "HSE06 against r²SCAN+rVV10": {"on_each_member's_sign": {"agree": 2, "disagree": 0}, "on_each_pair's_order": {"agree": 0, "disagree": 0, "too_close_to_tell": 1}, "mean_difference": 1.27, "mean_absolute_difference_as_percent_of_the_mean_size": 72.5, "mean_absolute_difference_in_changes_between_members_as_percent_of_their_mean_size": 33.3}, "dielectric-dependent hybrid against r²SCAN+rVV10": {"on_each_member's_sign": {"agree": 2, "disagree": 0}, "on_each_pair's_order": {"agree": 0, "disagree": 1}, "mean_difference": 1.32, "mean_absolute_difference_as_percent_of_the_mean_size": 75.6, "mean_absolute_difference_in_changes_between_members_as_percent_of_their_mean_size": 200.0}}}]}